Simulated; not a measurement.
{"formula": "BaAu6Sb4", "space_group": "P-6", "property": "Bader charges", "method": {"name": "r²SCAN, with Bader's analysis of the density", "program": "our DFT code", "known_error": "In our tests on over 100 crystals, our DFT code's and VASP's mean charges of an element differed by 0.01 e in the median, and by about 0.3 e at most, in perchlorates, where our DFT code's match a calculation with all the electrons."}, "notes": ["Sites are numbered by element in the order of the structure's list, and are given only where an element's atoms differ by 0.05 e or more.", "A Bader charge is not an oxidation state: in a salt it's usually smaller, and in an alloy it also counts how the atoms share the space.", "Our own script averages the atoms' charges, and gives any maximum of the density on a bond between two like atoms of a non-metal or metalloid to those atoms.", "Electrons between the atoms, as in an electride, count as an atom's unless the density has a maximum there.", "The values leave out spin–orbit coupling."], "values": {"mean_charges_e": {"Ba": 1.39, "Au": -0.5, "Sb": 0.4}, "charges_of_unlike_sites_e": {"Au1": -0.4, "Au2": -0.6, "Sb1": 0.48, "Sb2": 0.37}, "mean_basin_volumes_Å3": {"Ba": 27.2, "Au": 24.2, "Sb": 24.1}}, "structure": {"cell": {"a": 8.119, "c": 4.703}, "sites": [["Ba", "1a", 0, 0, 0], ["Au", "3j", 0.5423, 0.0872, 0], ["Au", "3k", 0.0805, 0.3723, 0.5], ["Sb", "1c", "1/3", "2/3", 0], ["Sb", "3k", 0.3694, 0.3021, 0.5]], "relaxed_in": "r²SCAN", "starting_structure": "a calculated one from the Alexandria database"}, "ground_state": {"method": "r²SCAN", "program": "our DFT code", "energy_above_hull_meV_per_atom": 75, "magnetic_order": "none"}, "run_times": {"this_property": ["Our DFT code, r²SCAN single point with Bader charges (11 atoms, 396 k-points): 82 s on 4 vCPUs (Intel Xeon)."]}}